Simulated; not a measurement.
{"formula": "Ag2BiScSe4", "space_group": "P2/m", "property": "orbital make-up of the electronic states", "method": {"name": "r²SCAN, with Löwdin's projections of the states", "program": "our DFT code", "known_error": "In our tests on 61 crystals, our DFT code and VASP agreed within 0.05 eV on a centre and 1 point on a share nine times in ten, but another choice of orbitals often changes a share by 10 to 60% of itself, and typically moves a centre by 0.1 eV, or by 0.3 for an early metal's d and 0.7 for a metal's p."}, "notes": ["Our DFT code projects the states on free atoms' orbitals, made orthogonal by Löwdin's method, and our own script averages over energy, so counts and shares are approximate.", "A shell's centre is the mean energy of the middle 80% of its filled states, over all its element's atoms, and its marks are the means around their 10% and 90% points. Its count includes its share of the bonds, so a formally empty shell has one too.", "Energies are from the valence-band top, and states are counted down to −12 eV, or −17 for Bi 6s, Bi 6p, Sc 3d and Se 4p. A shell may have gaps between its marks, so its centre is a mean and needn't be a level. Weight in a distant band can pull a mark far out, and the centre too.", "The shares of the highest filled and the lowest empty state are means over any states that are degenerate with them. Those within 0.3 eV can differ, since a flatter band nearby can outweigh that state.", "The rest of the states lies in shells that aren't named, such as most elements' outer s, or in no orbital, as between the atoms. At the lowest empty state it is so large that the named shells are a poor description. Most metals' empty p shells aren't projected on, so their neighbours' counts and shares take in part of that weight.", "The d shell of Sc is wide enough to take in part of the neighbours' states, so its weight in the filled states can be too high.", "These states are calculated without spin–orbit coupling, which would split Bi 6p and Se 4p.", "The remaining notes are on the crystal's structure and ground state.", "r²SCAN puts Cu's and Ag's filled d levels too high, so such a compound's gap is typically 0.6 to 1.1 eV too narrow, and can close.", "With spin–orbit coupling a gap in r²SCAN is usually too narrow, so it needn't be nearer the real one than the gap without."], "structure": {"cell": {"a": 6.968, "b": 4.046, "c": 7.096, "beta": 109.87}, "sites": [["Ag", "1a", 0, 0, 0], ["Ag", "1f", 0, 0.5, 0.5], ["Bi", "1e", 0.5, 0.5, 0], ["Sc", "1g", 0.5, 0, 0.5], ["Se", "2m", 0.2508, 0, 0.7313], ["Se", "2n", 0.2623, 0.5, 0.267]], "relaxed_in": "r²SCAN", "starting_structure": "a calculated one from the Alexandria database"}, "values": {"filled_shells": {"Ag 4d": {"electrons_per_atom": 9.9, "centre_eV": -3.78, "lower_mark_eV": -4.7, "upper_mark_eV": -2.3}, "Bi 6s": {"electrons_per_atom": 2.0, "centre_eV": -10.82, "lower_mark_eV": -14.4, "upper_mark_eV": -3.8}, "Bi 6p": {"electrons_per_atom": 2.3, "centre_eV": null, "lower_mark_eV": null, "upper_mark_eV": -1.7}, "Sc 3d": {"electrons_per_atom": 1.5, "centre_eV": null, "lower_mark_eV": null, "upper_mark_eV": -1.2}, "Se 4p": {"electrons_per_atom": 4.8, "centre_eV": -3.15, "lower_mark_eV": -5.2, "upper_mark_eV": -1.2}}, "shares_within_0.3_eV_of_the_valence_band_top_percent": {"Se 4p": 68, "Ag 4d": 15, "Bi 6s": 9, "Sc 3d": 4, "Bi 6p": 2, "the rest": 2}, "shares_within_0.3_eV_of_the_conduction_band_bottom_percent": {"Bi 6p": 47, "Se 4p": 8, "Sc 3d": 7, "the rest": 37}, "shares_of_the_highest_filled_state_percent": {"Se 4p": 74, "Ag 4d": 15, "Bi 6s": 9, "the rest": 2}, "shares_of_the_lowest_empty_state_percent": {"Bi 6p": 44, "Sc 3d": 3, "Se 4p": 3, "the rest": 50}}, "ground_state": {"method": "r²SCAN", "program": "our DFT code", "energy_above_hull_meV_per_atom": 35, "magnetic_order": "none"}, "notes_on_the_results": {"notes": ["Part of Bi 6p lies far down, among the s bands, which pull its lower mark down to −11.9 eV, and can pull its centre too, which comes out at −4.74 eV, so neither is given as a value.", "Part of Sc 3d lies far down, among the s bands, which pull its lower mark down to −9.0 eV, and can pull its centre too, which comes out at −3.04 eV, so neither is given as a value."]}, "run_times": {"this_property": ["Our DFT code, r²SCAN single point with density of states (8 atoms, 175 k-points, 1,134-point k-mesh for the density of states): 26 s on 16 vCPUs (AMD EPYC)."]}}